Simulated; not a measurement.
{"formula": "Ag2In8Ga3", "space_group": "Cmmm", "property": "plasma frequency and Fermi velocity", "method": {"name": "r²SCAN", "program": "The DFT code and BoltzTraP2 26.3.1", "known_error": "In our tests on 28 metals, its plasma frequencies missed the measured ones by 13% in the median and were mostly too high, most of all in the magnets Fe and FeSn, at 1.7 and 2.6 times the measured."}, "notes": ["BoltzTraP2 interpolated the bands from 3718 irreducible k-points. The sums over the Fermi surface are at 300 K, without spin–orbit coupling. The plasma frequency is Drude's, unscreened. All electrons are taken to have one mean free path λ, which isn't calculated. Correlations that make electrons heavier are left out."], "values": {"plasma_frequency_eV": 5.89, "rms_fermi_velocity_1e5_m_per_s": 9.16, "resistivity_times_mean_free_path_1e-16_ohm_m2": 13.8, "lowest_plasma_frequency_eV": 5.57, "highest_plasma_frequency_eV": 6.27, "resistivity_times_mean_free_path_along_best_axis_1e-16_ohm_m2": 12.4, "resistivity_times_mean_free_path_along_worst_axis_1e-16_ohm_m2": 15.2}, "structure": {"cell": {"a": 9.756, "b": 13.491, "c": 4.744}, "sites": [["Ag", "4i", 0, 0.2571, 0], ["In", "4j", 0, 0.1372, 0.5], ["In", "4j", 0, 0.3811, 0.5], ["In", "8p", 0.2458, 0.3695, 0], ["Ga", "2a", 0, 0, 0], ["Ga", "4h", 0.2463, 0, 0.5]], "relaxed_in": "r²SCAN", "starting_structure": "a calculated one from the Alexandria database"}, "ground_state": {"method": "r²SCAN", "program": "dft", "energy_above_hull_meV_per_atom": 59, "magnetic_order": "none"}, "notes_on_the_results": {"notes": ["The plasma frequency is 6.27 eV along a, 5.81 along b and 5.57 along c, with a root mean square of 5.89. On their own k-mesh, these sums have 0.38 states per eV and atom at the Fermi level.", "The resistivity times λ is 12.4 × 10⁻¹⁶ Ω m² along a, 14.1 along b and 15.2 along c, with a harmonic mean of 13.8.", "The remaining notes are on the crystal's structure and ground state.", "The crystal's relaxation began in space group P2/m with 13 atoms in the primitive cell, and ended within 0.03 Å of the higher symmetry of space group Cmmm."]}, "run_times": {"this_property": ["r²SCAN single point with band energies, 11 runs (13 atoms, 144 k-points): from 8 s (bands at 75 k-points) to 90 s (bands at 1,239 k-points) on 16 vCPUs, summing to 9.4 min.", "BoltzTraP2, band interpolation and Boltzmann transport, 4 runs (13 atoms, 7 bands): from 7 s (75 irreducible k-points) to 16 s (1,424 irreducible k-points) on 4 vCPUs (AMD EPYC), summing to 40 s.", "BoltzTraP2, band interpolation and Boltzmann transport (13 atoms, 7 bands, 3,718 irreducible k-points): 48 s on 32 vCPUs (AMD EPYC).", "Together these used 3.0 vCPU-hours."]}}